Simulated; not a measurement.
{"formula": "La8As4Se3S", "space_group": "R-3m", "property": "relaxed structure and formation energy", "method": {"name": "r²SCAN+rVV10", "program": "dft"}, "notes": ["A learned potential took the relaxation's first steps, and DFT finished it. No distortion of lower symmetry was looked for, except any that an order of spins or orbitals brings, so the crystal may be unstable against one.", "The hull is built from a list of measured and predicted phases of these elements, in the same method. Most of those were relaxed by a learned potential and then loosely by DFT, which in a few left the potential's cell as it was.", "The states at the Fermi level are averaged over about 0.1 eV.", "A label such as La1 counts that element's sites, in the structure's order.", "The formation energy is relative to double hcp La, grey As, trigonal Se and orthorhombic S₈.", "Our list of phases has no other structure of this formula, so none was compared."], "values": {"formation_energy_eV_per_atom": -2.122, "energy_above_hull_meV_per_atom": 4, "cohesive_energy_eV_per_atom": 5.7, "band_gap_eV": 0.0, "states_at_fermi_level_per_eV_per_atom": 0.4, "unenhanced_sommerfeld_coefficient_mJ_per_K2_per_mol_of_atoms": 0.95, "density_g_per_cm3": 6.13, "volume_Å3_per_atom": 28.43, "magnetic_order": "none", "dimensions_of_bonding": 3, "is_polar": false, "nearest_neighbours_Å": {"La–As": 3.02, "La–S": 3.05, "La–Se": 3.08}, "neighbours": {"La1": "3 As at 3.02 Å and 3 Se at 3.08 Å [LaAs₃Se₃ octahedron]", "La2": "3 As (2 at 3.02 and 1 at 3.06 Å), 1 S at 3.05 Å and 2 Se at 3.08 Å [LaAs₃SSe₂ octahedron]", "As1": "6 La at 3.06 Å", "As2": "6 La at 3.02 Å", "Se": "6 La at 3.08 Å", "S": "6 La at 3.05 Å"}, "lowest_mixture_of_other_formulas": [{"formula": "La2AsSe", "space_group": "R-3m", "share_of_atoms": 0.5, "formation_energy_eV_per_atom": -2.109, "structure_is_by_analogy": true}, {"formula": "La3As2Se", "space_group": "Immm", "share_of_atoms": 0.375, "formation_energy_eV_per_atom": -2.037, "structure_is_from": "Alexandria"}, {"formula": "LaS", "space_group": "Fm-3m", "share_of_atoms": 0.125, "formation_energy_eV_per_atom": -2.466, "structure_is_from": "the Materials Project"}], "energy_above_that_mixture_meV_per_atom": 4}, "structure": {"cell": {"a": 8.638, "c": 21.116}, "sites": [["La", "6c", 0, 0, 0.2526], ["La", "18h", 0.1647, 0.8353, 0.585], ["As", "3a", 0, 0, 0], ["As", "9e", 0.5, 0, 0], ["Se", "9d", 0.5, 0, 0.5], ["S", "3b", 0, 0, 0.5]], "relaxed_in": "r²SCAN+rVV10", "before_relaxation": {"source": "a calculated one from the Alexandria database", "space_group": "R-3m", "cell": {"a": 8.671, "c": 21.184}, "sites": [["La", "6c", 0, 0, 0.2526], ["La", "18h", 0.1645, 0.8355, 0.5849], ["As", "3a", 0, 0, 0], ["As", "9e", 0.5, 0, 0], ["Se", "9d", 0.5, 0, 0.5], ["S", "3b", 0, 0, 0.5]]}}, "notes_on_the_results": {"notes": ["Through its 3 As and 3 Se, La1 shares edges with 12 La, and corners with 6 La (La–As/Se–La 180°). Through its 3 As, 2 Se and 1 S, La2 shares edges with 12 La, and corners with 6 La (La–As/S/Se–La 180°).", "No lower state came from starting with parallel spins."], "on_the_method": {"known_error": "On compounds with a large volume per atom in our tests, it missed measured formation enthalpies by 0.06 eV per atom and volumes by 1.7% on average. Its competing phases and elements may have used any of our builds. Put on one zero, their energies agreed within 0.13 meV per atom in nine of ten, but about one magnetic run in fifty ended in another state."}}, "run_times": {"relaxation_and_ground_state": ["The learned potential PET-MAD, first guess at the structure, which DFT may not use (16 atoms): 13 s on 4 vCPUs (Intel Xeon).", "r²SCAN+rVV10 single point, 2 runs (16 atoms): 18 s (4×4×4 k-mesh, light settings) and 46 s (3×3×3 k-mesh, spin-polarised) on 4 vCPUs (AMD EPYC).", "r²SCAN+rVV10 single point, 3 runs (16 atoms): from 10 s (4×4×4 k-mesh, spin-polarised, light settings) to 28 s (8×8×8 k-mesh) on 16 vCPUs (AMD EPYC), summing to 50 s.", "r²SCAN+rVV10 relaxation (16 atoms, 108 k-points, 4 steps): 16 s on 16 vCPUs (AMD EPYC).", "r²SCAN+rVV10 single point with band energies (16 atoms, 5×5×5 k-mesh, bands at 65 k-points): 24 s on 16 vCPUs (AMD EPYC).", "Together these used 29 vCPU-minutes."]}}